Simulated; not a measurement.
{"formula": "Sc3MgAl", "space_group": "Cmcm", "property": "magnetic ground state among collinear orders", "method": {"name": "r²SCAN", "program": "dft", "known_error": "On metals with no moment on V to Ni or in an f shell in our tests, it told rightly whether a magnet has a net moment or is an antiferromagnet in 4 of 7, gave moments to 7 of 18 that have no magnetic order, and made weak magnets' moments several times too large. Its competing phases and elements may have used any of our builds. Put on one zero, their energies agreed within 0.13 meV per atom in nine of ten, but about one magnetic run in fifty ended in another state."}, "notes": ["The moments are spins alone, and a site's is that within a sphere whose radius is about 0.4 of its atom's shortest bond.", "A label such as Sc1 counts that element's sites, in the structure's order.", "r²SCAN can give a metal moments that are too large, or that the real one lacks, and can choose the wrong order."], "caution": "Some of these results are doubtful; see the notes after them.", "values": {"magnetic_order": "ferrimagnetic", "kind_of_order_is_decided_in_this_method": true, "net_moment_μB_per_formula_unit": 0.97, "magnetisation_T": 0.1, "site_moments_μB": {"Sc1": 0.39, "Sc2": -0.2, "Sc3": 0.37}, "spin_polarisation_at_fermi_level_percent": -1, "list_of_orders": [{"order": "the ground state's order (spins opposed in none of the Sc1–Sc1 pairs at 3.21 Å, all of the Sc2–Sc3 pairs at 3.59 Å, none of the Sc1–Sc1 pairs at 4.85 Å, none of the Sc3–Sc3 pairs at 4.85 Å and none of the Sc1–Sc3 pairs at 7.18 Å)", "energy_meV_per_magnetic_atom": 0}, {"order": "spins opposed in none of the Sc1–Sc1 pairs at 3.21 Å, none at 4.85 Å, none of the Sc3–Sc3 pairs at 4.85 Å and all of the Sc1–Sc3 pairs at 7.18 Å (0.4 μB on only 2/3 of the Sc)", "energy_meV_per_magnetic_atom": 6.0}, {"order": "spins opposed in half of the Sc3–Sc3 pairs at 4.85 Å (0.4 μB on only 1/3 of the Sc)", "energy_meV_per_magnetic_atom": 11.1}]}, "structure": {"cell": {"a": 4.846, "b": 18.582, "c": 4.846}, "sites": [["Sc", "4c", 0, 0.0567, 0.25], ["Sc", "4c", 0, 0.2499, 0.25], ["Sc", "4c", 0, 0.4429, 0.25], ["Mg", "4c", 0, 0.6538, 0.25], ["Al", "4c", 0, 0.8447, 0.25]], "relaxed_in": "r²SCAN", "starting_structure": "a calculated one from the Alexandria database"}, "ground_state": {"method": "r²SCAN", "program": "dft", "energy_above_hull_meV_per_atom": 16}, "notes_on_the_results": {"notes": ["By their coarse meshes of k-points, the list's energies can be several meV off.", "The polarisation is averaged over about 0.1 eV, and is negative since it favours the minority spin.", "Spins are parallel out to 3.43 Å, and opposed in all of the Sc2–Sc3 pairs at 3.59 Å and in all of the Sc1–Sc2 pairs at 3.59 Å.", "This is the lowest state found from 39 collinear starts. The list's distances and energies, per Sc, are from rougher runs with fewer k-points, on the structure relaxed from parallel spins. Some spins of a parallel start turned over by themselves, so there is no relaxed parallel state to compare with. The list leaves out further states, from +16.3 up."]}}